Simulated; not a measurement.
{"formula": "BaTiO3", "space_group": "P6_3/mmc", "property": "surface energy and band edges", "of": {"face": "(1 0 -1 1)", "terminations": ["2 O, with O at 0.08 Å beneath it as cut", "Ba2O3, with O at 0.73 Å beneath it as cut"]}, "method": {"name": "r²SCAN on a slab", "program": "dft"}, "notes": ["The cut breaks 30.7 Ba–O (2.81 to 2.99 Å) and 5.9 Ti–O (1.95 to 1.99 Å) bonds per nm², for the two new faces together.", "The slab's two sides differ, so its energy and stress are their means, and any pair of numbers is in the order of the terminations.", "The slab is bare and stoichiometric. A learned potential (PET-OMat) chose its cut.", "The remaining notes are on the crystal's structure and ground state.", "The crystal lies 8 meV per atom above another structure of this formula, a measured one (COD 9016624) in space group R3m.", "A real form can lie above another if it is made at high pressure or temperature. DFT can also misrank two forms, as r²SCAN puts rutile above anatase, and hcp Co above bcc.", "The gap in r²SCAN is typically 20 to 30% too narrow, by our tests."], "caution": "Some of these results are doubtful; see the notes after them.", "structure": {"cell": {"a": 5.727, "c": 13.954}, "sites": [["Ba", "2b", 0, 0, 0.25], ["Ba", "4f", "1/3", "2/3", 0.097], ["Ti", "2a", 0, 0, 0], ["Ti", "4f", "1/3", "2/3", 0.6537], ["O", "6h", 0.5179, 0.0358, 0.25], ["O", "12k", 0.1652, 0.3304, 0.5806]], "relaxed_in": "r²SCAN", "starting_structure": "a measured one from the Crystallography Open Database", "slab": {"atoms": 150, "thickness_A": 23.4, "surface_cell": {"a": 5.73, "b": 15.08, "gamma": 79.1}}}, "values": {"mean_surface_energy_J_per_m2": null, "ionisation_energy_eV": null, "electron_affinity_eV": null}, "ground_state": {"method": "r²SCAN", "program": "dft", "energy_above_hull_meV_per_atom": 8, "magnetic_order": "none"}, "notes_on_the_results": {"notes": ["As cut, the slab has an electric field inside, from a polar cut or from charge that passes between its sides, and it wasn't relaxed. Another termination of this face needn't have one. Such a field tilts a slab's levels, and makes its energy depend on its thickness. So its figures are unreliable, and none is given as a value."], "on_the_method": {"known_error": "None applies, since it gives no value."}}, "run_times": {"this_property": ["The learned potential PET-OMat, first guess at the structure, which DFT may not use (30 atoms): 10 s on 4 vCPUs (Intel Xeon).", "The learned potential PET-OMat, screening and relaxations of candidate slabs, 7 runs: from 14 s (at most 128 atoms) to 6.7 min (at most 200 atoms, 5 faces) on 16 vCPUs, summing to 23 min.", "r²SCAN single point, 25 runs: from 16 s (90 atoms, 3 k-points, cell with vacuum) to 15 min (150 atoms, 40 k-points, cell with vacuum) on 16 vCPUs (AMD EPYC), summing to 92 min.", "r²SCAN single point, 4 runs (30 atoms): from 17 s (40 k-points) to 35 s (48 k-points) on 4 vCPUs (AMD EPYC), summing to 1.8 min.", "r²SCAN single point, 2 runs (270 atoms, 18 k-points, cell with vacuum): 17 to 21 min each on 32 vCPUs (Intel Xeon).", "r²SCAN relaxation in a fixed cell, 8 runs (cell with vacuum): from 28 s (90 atoms, 6 k-points, 6 steps) to 3.0 min (150 atoms, 6 k-points, 10 steps) on 16 vCPUs (AMD EPYC), summing to 12 min.", "r²SCAN single point with band energies, 4 runs (150 atoms, 8 k-points, bands at 18 k-points, cell with vacuum): 2.7 to 5.3 min each on 16 vCPUs (AMD EPYC), summing to 16 min.", "r²SCAN single point with band energies (30 atoms, 32 k-points, bands at 1 k-point): 17 s on 4 vCPUs (AMD EPYC).", "HSE06 single point (30 atoms, 32 k-points): 21 s on 16 vCPUs (AMD EPYC).", "HSE06 single point, 4 runs (90 atoms, 3 k-points, cell with vacuum): 2.0 to 3.2 min each on 16 vCPUs (AMD EPYC), summing to 9.8 min.", "Together these used 61 vCPU-hours.", "These runs were for 9 cuts of its faces together."]}}